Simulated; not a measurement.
{"formula": "Fe2(SeO4)3", "space_group": "P2_1/c", "property": "infrared spectrum", "method": {"name": "r²SCAN+U (U = 2.5 eV on Fe), from the harmonic vibrations at Γ and the Born charges, with those charges from Berry phases, and with the electronic permittivity in HSE06", "program": "dft", "known_error": "In our tests of r²SCAN on 200 measured infrared and Raman lines of 41 crystals, half of the frequencies were within 1.6% and nine in ten within 7%, soft ones worst, but no intensity was compared with a measurement; none of those tests was on a magnet."}, "notes": ["In our tests HSE06's electronic permittivity was 5% below the measured one in MnO, and 7 to 25% below PBEsol+U's in four oxides.", "By symmetry, the optical modes are 51Ag + 51Bg, seen in Raman spectra alone; and 50Au + 49Bu, seen in infrared spectra alone.", "Only a few kinds of bond are examined in naming a mode's motion, so it may also stretch others.", "The lines are at their harmonic, transverse frequencies. Stability away from Γ wasn't calculated. Intensities are areas, averaged over directions and for a mole of the formula as it's written. A relative one has the largest as 100, and is null where symmetry forbids the line. Brackets give the direction of the field that is absorbed. Only the main shares of the kinetic energy are given.", "The remaining notes are on the crystal's structure and ground state.", "In our tests on oxides, the gap in r²SCAN with a U missed measured ones by 0.5 eV on average, and was about as often too wide as too narrow.", "r²SCAN+U can choose the wrong magnetic order, or give one to a crystal that really has none."], "caution": "Some of these results are doubtful; see the notes after them.", "structure": {"cell": {"a": 8.577, "b": 8.939, "c": 14.604, "beta": 124.66}, "sites": [["Fe", "4e", 0.1308, 0.0322, 0.3828], ["Fe", "4e", 0.3675, 0.0322, 0.1155], ["Se", "4e", 0.0323, 0.6186, 0.6434], ["Se", "4e", 0.2554, 0.1242, 0.6522], ["Se", "4e", 0.4561, 0.7471, 0.9933], ["O", "4e", 0.0367, 0.7143, 0.1907], ["O", "4e", 0.1143, 0.0795, 0.6897], ["O", "4e", 0.1178, 0.0034, 0.2443], ["O", "4e", 0.1467, 0.0962, 0.5183], ["O", "4e", 0.1644, 0.6113, 0.5946], ["O", "4e", 0.1901, 0.0762, 0.9536], ["O", "4e", 0.2499, 0.6701, 0.9459], ["O", "4e", 0.2969, 0.1957, 0.1769], ["O", "4e", 0.3771, 0.1227, 0.4352], ["O", "4e", 0.45, 0.023, 0.7211], ["O", "4e", 0.4574, 0.6878, 0.3882], ["O", "4e", 0.4947, 0.6217, 0.5827]], "relaxed_in": "r²SCAN+U (U = 2.5 eV on Fe)", "starting_structure": "a calculated one from the Materials Project"}, "values": {"infrared_active_lines": 99, "strongest_line_cm-1": 840, "its_intensity_km_per_mol": 1275, "total_intensity_km_per_mol": 14096, "highest_polar_longitudinal_frequency_cm-1": 991, "lines": [{"frequency_cm-1": 56, "symmetry": "Bg", "relative_intensity": null, "raman_active": true, "kinetic_energy": "O 59%, Se 26%, Fe 15%"}, {"frequency_cm-1": 66, "symmetry": "Bu (⊥ b)", "relative_intensity": 0, "raman_active": false, "kinetic_energy": "O 39%, Se 38%, Fe 23%", "motion": "shifts SeO₄ groups"}, {"frequency_cm-1": 66, "symmetry": "Au (∥ b)", "relative_intensity": 0, "raman_active": false, "kinetic_energy": "Se 38%, O 36%, Fe 26%", "motion": "shifts SeO₄ groups"}, {"frequency_cm-1": 69, "symmetry": "Ag", "relative_intensity": null, "raman_active": true, "kinetic_energy": "O 53%, Se 38%", "motion": "shifts SeO₄ groups"}, {"frequency_cm-1": 70, "symmetry": "Au (∥ b)", "relative_intensity": 0, "raman_active": false, "kinetic_energy": "O 49%, Se 34%, Fe 18%", "motion": "shifts SeO₄ groups"}, {"frequency_cm-1": 77, "symmetry": "Ag", "relative_intensity": null, "raman_active": true, "kinetic_energy": "O 52%, Se 29%, Fe 19%"}, {"frequency_cm-1": 85, "symmetry": "Au (∥ b)", "relative_intensity": 0, "raman_active": false, "kinetic_energy": "O 47%, Se 38%", "motion": "shifts SeO₄ groups"}, {"frequency_cm-1": 86, "symmetry": "Bu (⊥ b)", "relative_intensity": 0, "raman_active": false, "kinetic_energy": "O 78%, Se 21%", "motion": "turns SeO₄ groups"}, {"frequency_cm-1": 87, "symmetry": "Bg", "relative_intensity": null, "raman_active": true, "kinetic_energy": "O 47%, Se 38%", "motion": "shifts SeO₄ groups"}, {"frequency_cm-1": 89, "symmetry": "Au (∥ b)", "relative_intensity": 0, "raman_active": false, "kinetic_energy": "O 46%, Se 32%, Fe 22%"}, {"frequency_cm-1": 91, "symmetry": "Bg", "relative_intensity": null, "raman_active": true, "kinetic_energy": "O 48%, Se 45%", "motion": "shifts SeO₄ groups"}, {"frequency_cm-1": 92, "symmetry": "Bu (⊥ b)", "relative_intensity": 0, "raman_active": false, "kinetic_energy": "O 67%, Se 30%", "motion": "shifts SeO₄ groups"}, {"frequency_cm-1": 99, "symmetry": "Ag", "relative_intensity": null, "raman_active": true, "kinetic_energy": "O 61%, Fe 21%, Se 18%"}, {"frequency_cm-1": 100, "symmetry": "Bg", "relative_intensity": null, "raman_active": true, "kinetic_energy": "O 65%, Se 21%"}, {"frequency_cm-1": 100, "symmetry": "Ag", "relative_intensity": null, "raman_active": true, "kinetic_energy": "O 50%, Se 34%, Fe 16%", "motion": "shifts SeO₄ groups"}, {"frequency_cm-1": 101, "symmetry": "Au (∥ b)", "relative_intensity": 0, "raman_active": false, "kinetic_energy": "O 57%, Se 38%", "motion": "shifts SeO₄ groups"}, {"frequency_cm-1": 104, "symmetry": "Ag", "relative_intensity": null, "raman_active": true, "kinetic_energy": "O 61%, Se 25%"}, {"frequency_cm-1": 107, "symmetry": "Bu (⊥ b)", "relative_intensity": 1, "raman_active": false, "kinetic_energy": "O 64%, Se 31%", "motion": "shifts SeO₄ groups"}, {"frequency_cm-1": 110, "symmetry": "Bg", "relative_intensity": null, "raman_active": true, "kinetic_energy": "O 60%, Fe 24%, Se 15%"}, {"frequency_cm-1": 110, "symmetry": "Bu (⊥ b)", "relative_intensity": 0, "raman_active": false, "kinetic_energy": "O 53%, Se 31%, Fe 16%"}, {"frequency_cm-1": 111, "symmetry": "Ag", "relative_intensity": null, "raman_active": true, "kinetic_energy": "Se 43%, O 36%, Fe 21%", "motion": "shifts SeO₄ groups"}, {"frequency_cm-1": 115, "symmetry": "Bg", "relative_intensity": null, "raman_active": true, "kinetic_energy": "O 47%, Se 35%, Fe 18%", "motion": "shifts SeO₄ groups"}, {"frequency_cm-1": 117, "symmetry": "Au (∥ b)", "relative_intensity": 0, "raman_active": false, "kinetic_energy": "O 78%", "motion": "turns SeO₄ groups"}, {"frequency_cm-1": 120, "symmetry": "Ag", "relative_intensity": null, "raman_active": true, "kinetic_energy": "O 75%, Se 18%", "motion": "turns SeO₄ groups"}, {"frequency_cm-1": 123, "symmetry": "Bg", "relative_intensity": null, "raman_active": true, "kinetic_energy": "O 53%, Se 35%", "motion": "shifts SeO₄ groups"}, {"frequency_cm-1": 124, "symmetry": "Au (∥ b)", "relative_intensity": 1, "raman_active": false, "kinetic_energy": "O 55%, Se 38%", "motion": "shifts SeO₄ groups"}, {"frequency_cm-1": 126, "symmetry": "Bu (⊥ b)", "relative_intensity": 0, "raman_active": false, "kinetic_energy": "O 46%, Se 34%, Fe 20%"}, {"frequency_cm-1": 126, "symmetry": "Bg", "relative_intensity": null, "raman_active": true, "kinetic_energy": "O 72%, Se 20%", "motion": "turns SeO₄ groups"}, {"frequency_cm-1": 128, "symmetry": "Ag", "relative_intensity": null, "raman_active": true, "kinetic_energy": "O 39%, Se 38%, Fe 23%"}, {"frequency_cm-1": 134, "symmetry": "Bu (⊥ b)", "relative_intensity": 0, "raman_active": false, "kinetic_energy": "O 57%, Se 32%"}, {"frequency_cm-1": 135, "symmetry": "Bg", "relative_intensity": null, "raman_active": true, "kinetic_energy": "O 61%, Se 31%", "motion": "shifts SeO₄ groups"}, {"frequency_cm-1": 137, "symmetry": "Ag", "relative_intensity": null, "raman_active": true, "kinetic_energy": "O 50%, Se 35%, Fe 15%"}, {"frequency_cm-1": 137, "symmetry": "Au (∥ b)", "relative_intensity": 0, "raman_active": false, "kinetic_energy": "O 65%, Se 27%"}, {"frequency_cm-1": 139, "symmetry": "Au (∥ b)", "relative_intensity": 0, "raman_active": false, "kinetic_energy": "O 71%, Se 22%", "motion": "turns SeO₄ groups"}, {"frequency_cm-1": 143, "symmetry": "Bg", "relative_intensity": null, "raman_active": true, "kinetic_energy": "O 57%, Se 25%, Fe 18%"}, {"frequency_cm-1": 147, "symmetry": "Ag", "relative_intensity": null, "raman_active": true, "kinetic_energy": "O 44%, Se 37%, Fe 19%", "motion": "shifts SeO₄ groups"}, {"frequency_cm-1": 148, "symmetry": "Bg", "relative_intensity": null, "raman_active": true, "kinetic_energy": "O 67%, Se 28%"}, {"frequency_cm-1": 149, "symmetry": "Au (∥ b)", "relative_intensity": 1, "raman_active": false, "kinetic_energy": "O 60%, Se 33%"}, {"frequency_cm-1": 154, "symmetry": "Bu (⊥ b)", "relative_intensity": 7, "raman_active": false, "kinetic_energy": "O 72%, Se 17%"}, {"frequency_cm-1": 154, "symmetry": "Ag", "relative_intensity": null, "raman_active": true, "kinetic_energy": "O 53%, Fe 24%, Se 23%"}, {"frequency_cm-1": 160, "symmetry": "Ag", "relative_intensity": null, "raman_active": true, "kinetic_energy": "O 77%, Se 18%", "motion": "turns SeO₄ groups"}, {"frequency_cm-1": 161, "symmetry": "Bg", "relative_intensity": null, "raman_active": true, "kinetic_energy": "O 52%, Fe 27%, Se 21%"}, {"frequency_cm-1": 169, "symmetry": "Au (∥ b)", "relative_intensity": 0, "raman_active": false, "kinetic_energy": "O 83%", "motion": "turns SeO₄ groups"}, {"frequency_cm-1": 169, "symmetry": "Ag", "relative_intensity": null, "raman_active": true, "kinetic_energy": "O 72%, Se 21%", "motion": "turns SeO₄ groups"}, {"frequency_cm-1": 170, "symmetry": "Bu (⊥ b)", "relative_intensity": 0, "raman_active": false, "kinetic_energy": "O 72%"}, {"frequency_cm-1": 170, "symmetry": "Bg", "relative_intensity": null, "raman_active": true, "kinetic_energy": "O 62%, Se 25%"}, {"frequency_cm-1": 172, "symmetry": "Bu (⊥ b)", "relative_intensity": 0, "raman_active": false, "kinetic_energy": "O 67%, Fe 31%", "motion": "turns SeO₄ groups"}, {"frequency_cm-1": 175, "symmetry": "Ag", "relative_intensity": null, "raman_active": true, "kinetic_energy": "O 60%, Se 30%"}, {"frequency_cm-1": 177, "symmetry": "Bu (⊥ b)", "relative_intensity": 1, "raman_active": false, "kinetic_energy": "O 70%, Se 23%"}, {"frequency_cm-1": 182, "symmetry": "Au (∥ b)", "relative_intensity": 1, "raman_active": false, "kinetic_energy": "O 60%, Fe 24%, Se 16%"}, {"frequency_cm-1": 183, "symmetry": "Bg", "relative_intensity": null, "raman_active": true, "kinetic_energy": "O 61%, Se 22%, Fe 17%"}, {"frequency_cm-1": 185, "symmetry": "Au (∥ b)", "relative_intensity": 7, "raman_active": false, "kinetic_energy": "O 75%, Fe 16%", "motion": "turns SeO₄ groups"}, {"frequency_cm-1": 186, "symmetry": "Bu (⊥ b)", "relative_intensity": 6, "raman_active": false, "kinetic_energy": "O 55%, Se 28%, Fe 17%"}, {"frequency_cm-1": 186, "symmetry": "Ag", "relative_intensity": null, "raman_active": true, "kinetic_energy": "O 66%, Se 21%"}, {"frequency_cm-1": 192, "symmetry": "Bg", "relative_intensity": null, "raman_active": true, "kinetic_energy": "O 49%, Fe 41%"}, {"frequency_cm-1": 193, "symmetry": "Au (∥ b)", "relative_intensity": 0, "raman_active": false, "kinetic_energy": "O 73%, Fe 19%", "motion": "turns SeO₄ groups"}, {"frequency_cm-1": 194, "symmetry": "Bu (⊥ b)", "relative_intensity": 4, "raman_active": false, "kinetic_energy": "O 82%", "motion": "turns SeO₄ groups"}, {"frequency_cm-1": 197, "symmetry": "Au (∥ b)", "relative_intensity": 0, "raman_active": false, "kinetic_energy": "O 56%, Fe 23%, Se 22%"}, {"frequency_cm-1": 197, "symmetry": "Ag", "relative_intensity": null, "raman_active": true, "kinetic_energy": "O 72%, Fe 20%"}, {"frequency_cm-1": 201, "symmetry": "Bg", "relative_intensity": null, "raman_active": true, "kinetic_energy": "O 47%, Se 39%"}, {"frequency_cm-1": 204, "symmetry": "Ag", "relative_intensity": null, "raman_active": true, "kinetic_energy": "Fe 48%, O 43%"}, {"frequency_cm-1": 205, "symmetry": "Bu (⊥ b)", "relative_intensity": 8, "raman_active": false, "kinetic_energy": "O 58%, Se 27%"}, {"frequency_cm-1": 207, "symmetry": "Bu (⊥ b)", "relative_intensity": 7, "raman_active": false, "kinetic_energy": "O 58%, Fe 32%"}, {"frequency_cm-1": 209, "symmetry": "Bg", "relative_intensity": null, "raman_active": true, "kinetic_energy": "O 61%, Fe 21%, Se 18%"}, {"frequency_cm-1": 209, "symmetry": "Au (∥ b)", "relative_intensity": 36, "raman_active": false, "kinetic_energy": "O 56%, Fe 24%, Se 20%"}, {"frequency_cm-1": 213, "symmetry": "Bu (⊥ b)", "relative_intensity": 3, "raman_active": false, "kinetic_energy": "O 54%, Fe 24%, Se 22%"}, {"frequency_cm-1": 216, "symmetry": "Au (∥ b)", "relative_intensity": 3, "raman_active": false, "kinetic_energy": "O 58%, Fe 30%"}, {"frequency_cm-1": 223, "symmetry": "Ag", "relative_intensity": null, "raman_active": true, "kinetic_energy": "O 77%, Fe 15%"}, {"frequency_cm-1": 227, "symmetry": "Bu (⊥ b)", "relative_intensity": 43, "raman_active": false, "kinetic_energy": "O 57%, Fe 30%"}, {"frequency_cm-1": 227, "symmetry": "Au (∥ b)", "relative_intensity": 0, "raman_active": false, "kinetic_energy": "O 75%, Fe 17%"}, {"frequency_cm-1": 228, "symmetry": "Bg", "relative_intensity": null, "raman_active": true, "kinetic_energy": "O 54%, Fe 32%"}, {"frequency_cm-1": 234, "symmetry": "Bu (⊥ b)", "relative_intensity": 28, "raman_active": false, "kinetic_energy": "O 57%, Fe 39%"}, {"frequency_cm-1": 237, "symmetry": "Ag", "relative_intensity": null, "raman_active": true, "kinetic_energy": "Fe 44%, O 41%, Se 16%"}, {"frequency_cm-1": 240, "symmetry": "Au (∥ b)", "relative_intensity": 16, "raman_active": false, "kinetic_energy": "O 53%, Fe 39%"}, {"frequency_cm-1": 242, "symmetry": "Bg", "relative_intensity": null, "raman_active": true, "kinetic_energy": "O 57%, Fe 28%"}, {"frequency_cm-1": 248, "symmetry": "Bg", "relative_intensity": null, "raman_active": true, "kinetic_energy": "Fe 47%, O 41%"}, {"frequency_cm-1": 249, "symmetry": "Ag", "relative_intensity": null, "raman_active": true, "kinetic_energy": "O 46%, Fe 40%"}, {"frequency_cm-1": 250, "symmetry": "Bu (⊥ b)", "relative_intensity": 5, "raman_active": false, "kinetic_energy": "O 62%, Fe 33%"}, {"frequency_cm-1": 253, "symmetry": "Au (∥ b)", "relative_intensity": 0, "raman_active": false, "kinetic_energy": "Fe 45%, O 36%, Se 20%"}, {"frequency_cm-1": 254, "symmetry": "Bg", "relative_intensity": null, "raman_active": true, "kinetic_energy": "O 57%, Fe 30%"}, {"frequency_cm-1": 257, "symmetry": "Ag", "relative_intensity": null, "raman_active": true, "kinetic_energy": "O 74%"}, {"frequency_cm-1": 257, "symmetry": "Bu (⊥ b)", "relative_intensity": 25, "raman_active": false, "kinetic_energy": "O 54%, Fe 32%"}, {"frequency_cm-1": 264, "symmetry": "Au (∥ b)", "relative_intensity": 7, "raman_active": false, "kinetic_energy": "O 66%, Fe 30%"}, {"frequency_cm-1": 266, "symmetry": "Bg", "relative_intensity": null, "raman_active": true, "kinetic_energy": "O 75%, Fe 16%"}, {"frequency_cm-1": 270, "symmetry": "Ag", "relative_intensity": null, "raman_active": true, "kinetic_energy": "O 58%, Fe 37%"}, {"frequency_cm-1": 273, "symmetry": "Ag", "relative_intensity": null, "raman_active": true, "kinetic_energy": "O 72%, Fe 20%"}, {"frequency_cm-1": 274, "symmetry": "Au (∥ b)", "relative_intensity": 8, "raman_active": false, "kinetic_energy": "O 78%, Fe 18%"}, {"frequency_cm-1": 277, "symmetry": "Bu (⊥ b)", "relative_intensity": 16, "raman_active": false, "kinetic_energy": "O 67%, Fe 27%"}, {"frequency_cm-1": 279, "symmetry": "Bu (⊥ b)", "relative_intensity": 14, "raman_active": false, "kinetic_energy": "O 63%, Fe 33%"}, {"frequency_cm-1": 280, "symmetry": "Bg", "relative_intensity": null, "raman_active": true, "kinetic_energy": "O 75%, Fe 22%"}, {"frequency_cm-1": 281, "symmetry": "Au (∥ b)", "relative_intensity": 12, "raman_active": false, "kinetic_energy": "O 61%, Fe 35%"}, {"frequency_cm-1": 282, "symmetry": "Ag", "relative_intensity": null, "raman_active": true, "kinetic_energy": "O 69%, Fe 25%"}, {"frequency_cm-1": 285, "symmetry": "Bg", "relative_intensity": null, "raman_active": true, "kinetic_energy": "O 70%, Fe 22%", "motion": "bends SeO₄ groups"}, {"frequency_cm-1": 308, "symmetry": "Au (∥ b)", "relative_intensity": 2, "raman_active": false, "kinetic_energy": "O 89%", "motion": "bends SeO₄ groups"}, {"frequency_cm-1": 308, "symmetry": "Bu (⊥ b)", "relative_intensity": 2, "raman_active": false, "kinetic_energy": "O 88%", "motion": "bends SeO₄ groups"}, {"frequency_cm-1": 324, "symmetry": "Au (∥ b)", "relative_intensity": 11, "raman_active": false, "kinetic_energy": "O 81%, Se 16%", "motion": "bends SeO₄ groups"}, {"frequency_cm-1": 325, "symmetry": "Bu (⊥ b)", "relative_intensity": 3, "raman_active": false, "kinetic_energy": "O 85%", "motion": "bends SeO₄ groups"}, {"frequency_cm-1": 325, "symmetry": "Ag", "relative_intensity": null, "raman_active": true, "kinetic_energy": "O 88%", "motion": "bends SeO₄ groups"}, {"frequency_cm-1": 329, "symmetry": "Bg", "relative_intensity": null, "raman_active": true, "kinetic_energy": "O 87%", "motion": "bends SeO₄ groups"}, {"frequency_cm-1": 330, "symmetry": "Bu (⊥ b)", "relative_intensity": 0, "raman_active": false, "kinetic_energy": "O 87%", "motion": "bends SeO₄ groups"}, {"frequency_cm-1": 334, "symmetry": "Ag", "relative_intensity": null, "raman_active": true, "kinetic_energy": "O 83%", "motion": "bends SeO₄ groups"}, {"frequency_cm-1": 334, "symmetry": "Bg", "relative_intensity": null, "raman_active": true, "kinetic_energy": "O 82%", "motion": "bends SeO₄ groups"}, {"frequency_cm-1": 336, "symmetry": "Au (∥ b)", "relative_intensity": 0, "raman_active": false, "kinetic_energy": "O 81%", "motion": "bends SeO₄ groups"}, {"frequency_cm-1": 346, "symmetry": "Au (∥ b)", "relative_intensity": 5, "raman_active": false, "kinetic_energy": "O 72%, Se 15%", "motion": "bends SeO₄ groups"}, {"frequency_cm-1": 347, "symmetry": "Bg", "relative_intensity": null, "raman_active": true, "kinetic_energy": "O 80%", "motion": "bends SeO₄ groups"}, {"frequency_cm-1": 350, "symmetry": "Ag", "relative_intensity": null, "raman_active": true, "kinetic_energy": "O 75%", "motion": "bends SeO₄ groups"}, {"frequency_cm-1": 352, "symmetry": "Bg", "relative_intensity": null, "raman_active": true, "kinetic_energy": "O 90%", "motion": "bends SeO₄ groups"}, {"frequency_cm-1": 353, "symmetry": "Ag", "relative_intensity": null, "raman_active": true, "kinetic_energy": "O 87%", "motion": "bends SeO₄ groups"}, {"frequency_cm-1": 357, "symmetry": "Bu (⊥ b)", "relative_intensity": 0, "raman_active": false, "kinetic_energy": "O 84%", "motion": "bends SeO₄ groups"}, {"frequency_cm-1": 360, "symmetry": "Bu (⊥ b)", "relative_intensity": 2, "raman_active": false, "kinetic_energy": "O 71%, Se 25%", "motion": "bends SeO₄ groups"}, {"frequency_cm-1": 360, "symmetry": "Au (∥ b)", "relative_intensity": 4, "raman_active": false, "kinetic_energy": "O 82%, Se 17%", "motion": "bends SeO₄ groups"}, {"frequency_cm-1": 361, "symmetry": "Au (∥ b)", "relative_intensity": 0, "raman_active": false, "kinetic_energy": "O 73%, Fe 17%", "motion": "bends SeO₄ groups"}, {"frequency_cm-1": 365, "symmetry": "Ag", "relative_intensity": null, "raman_active": true, "kinetic_energy": "O 82%", "motion": "bends SeO₄ groups"}, {"frequency_cm-1": 368, "symmetry": "Bu (⊥ b)", "relative_intensity": 2, "raman_active": false, "kinetic_energy": "O 81%, Fe 16%", "motion": "bends SeO₄ groups"}, {"frequency_cm-1": 370, "symmetry": "Bg", "relative_intensity": null, "raman_active": true, "kinetic_energy": "O 90%", "motion": "bends SeO₄ groups"}, {"frequency_cm-1": 375, "symmetry": "Bu (⊥ b)", "relative_intensity": 7, "raman_active": false, "kinetic_energy": "O 70%, Se 15%", "motion": "bends SeO₄ groups"}, {"frequency_cm-1": 378, "symmetry": "Ag", "relative_intensity": null, "raman_active": true, "kinetic_energy": "O 80%", "motion": "bends SeO₄ groups"}, {"frequency_cm-1": 379, "symmetry": "Bg", "relative_intensity": null, "raman_active": true, "kinetic_energy": "O 70%, Se 19%", "motion": "bends SeO₄ groups"}, {"frequency_cm-1": 384, "symmetry": "Au (∥ b)", "relative_intensity": 1, "raman_active": false, "kinetic_energy": "O 78%", "motion": "bends SeO₄ groups"}, {"frequency_cm-1": 386, "symmetry": "Ag", "relative_intensity": null, "raman_active": true, "kinetic_energy": "O 84%", "motion": "bends SeO₄ groups"}, {"frequency_cm-1": 387, "symmetry": "Bg", "relative_intensity": null, "raman_active": true, "kinetic_energy": "O 81%", "motion": "bends SeO₄ groups"}, {"frequency_cm-1": 393, "symmetry": "Ag", "relative_intensity": null, "raman_active": true, "kinetic_energy": "O 74%, Se 21%", "motion": "bends SeO₄ groups"}, {"frequency_cm-1": 395, "symmetry": "Bg", "relative_intensity": null, "raman_active": true, "kinetic_energy": "O 69%, Se 21%", "motion": "bends SeO₄ groups"}, {"frequency_cm-1": 395, "symmetry": "Au (∥ b)", "relative_intensity": 5, "raman_active": false, "kinetic_energy": "O 71%, Se 18%", "motion": "bends SeO₄ groups"}, {"frequency_cm-1": 396, "symmetry": "Bu (⊥ b)", "relative_intensity": 13, "raman_active": false, "kinetic_energy": "O 63%, Se 23%", "motion": "bends SeO₄ groups"}, {"frequency_cm-1": 410, "symmetry": "Bu (⊥ b)", "relative_intensity": 2, "raman_active": false, "kinetic_energy": "O 75%, Se 19%", "motion": "bends SeO₄ groups"}, {"frequency_cm-1": 411, "symmetry": "Bg", "relative_intensity": null, "raman_active": true, "kinetic_energy": "O 77%, Se 18%", "motion": "bends SeO₄ groups"}, {"frequency_cm-1": 411, "symmetry": "Ag", "relative_intensity": null, "raman_active": true, "kinetic_energy": "O 78%, Se 18%", "motion": "bends SeO₄ groups"}, {"frequency_cm-1": 414, "symmetry": "Au (∥ b)", "relative_intensity": 0, "raman_active": false, "kinetic_energy": "O 68%, Se 20%", "motion": "bends SeO₄ groups"}, {"frequency_cm-1": 419, "symmetry": "Au (∥ b)", "relative_intensity": 3, "raman_active": false, "kinetic_energy": "O 77%, Se 18%", "motion": "bends SeO₄ groups"}, {"frequency_cm-1": 421, "symmetry": "Bu (⊥ b)", "relative_intensity": 12, "raman_active": false, "kinetic_energy": "O 67%, Se 24%", "motion": "bends SeO₄ groups"}, {"frequency_cm-1": 428, "symmetry": "Ag", "relative_intensity": null, "raman_active": true, "kinetic_energy": "O 72%, Se 18%", "motion": "bends SeO₄ groups"}, {"frequency_cm-1": 428, "symmetry": "Bu (⊥ b)", "relative_intensity": 20, "raman_active": false, "kinetic_energy": "O 80%, Se 18%", "motion": "bends SeO₄ groups"}, {"frequency_cm-1": 429, "symmetry": "Au (∥ b)", "relative_intensity": 2, "raman_active": false, "kinetic_energy": "O 70%, Se 22%", "motion": "bends SeO₄ groups"}, {"frequency_cm-1": 431, "symmetry": "Bg", "relative_intensity": null, "raman_active": true, "kinetic_energy": "O 78%, Se 18%", "motion": "bends SeO₄ groups"}, {"frequency_cm-1": 432, "symmetry": "Ag", "relative_intensity": null, "raman_active": true, "kinetic_energy": "O 69%, Se 20%", "motion": "bends SeO₄ groups"}, {"frequency_cm-1": 434, "symmetry": "Bu (⊥ b)", "relative_intensity": 10, "raman_active": false, "kinetic_energy": "O 71%, Se 23%", "motion": "bends SeO₄ groups"}, {"frequency_cm-1": 438, "symmetry": "Bg", "relative_intensity": null, "raman_active": true, "kinetic_energy": "O 76%, Se 18%", "motion": "bends SeO₄ groups"}, {"frequency_cm-1": 441, "symmetry": "Bg", "relative_intensity": null, "raman_active": true, "kinetic_energy": "O 76%, Se 17%", "motion": "bends SeO₄ groups"}, {"frequency_cm-1": 449, "symmetry": "Ag", "relative_intensity": null, "raman_active": true, "kinetic_energy": "O 73%, Se 18%", "motion": "bends SeO₄ groups"}, {"frequency_cm-1": 452, "symmetry": "Ag", "relative_intensity": null, "raman_active": true, "kinetic_energy": "O 79%", "motion": "bends SeO₄ groups"}, {"frequency_cm-1": 452, "symmetry": "Au (∥ b)", "relative_intensity": 5, "raman_active": false, "kinetic_energy": "O 79%, Se 16%", "motion": "bends SeO₄ groups"}, {"frequency_cm-1": 453, "symmetry": "Bg", "relative_intensity": null, "raman_active": true, "kinetic_energy": "O 70%, Se 19%", "motion": "bends SeO₄ groups"}, {"frequency_cm-1": 454, "symmetry": "Bu (⊥ b)", "relative_intensity": 10, "raman_active": false, "kinetic_energy": "O 77%, Se 19%", "motion": "bends SeO₄ groups"}, {"frequency_cm-1": 458, "symmetry": "Ag", "relative_intensity": null, "raman_active": true, "kinetic_energy": "O 76%, Se 17%", "motion": "bends SeO₄ groups"}, {"frequency_cm-1": 459, "symmetry": "Au (∥ b)", "relative_intensity": 3, "raman_active": false, "kinetic_energy": "O 73%, Se 19%", "motion": "bends SeO₄ groups"}, {"frequency_cm-1": 465, "symmetry": "Au (∥ b)", "relative_intensity": 1, "raman_active": false, "kinetic_energy": "O 71%, Se 18%", "motion": "bends SeO₄ groups"}, {"frequency_cm-1": 472, "symmetry": "Bu (⊥ b)", "relative_intensity": 0, "raman_active": false, "kinetic_energy": "O 77%", "motion": "bends SeO₄ groups"}, {"frequency_cm-1": 474, "symmetry": "Bg", "relative_intensity": null, "raman_active": true, "kinetic_energy": "O 75%", "motion": "bends SeO₄ groups"}, {"frequency_cm-1": 479, "symmetry": "Au (∥ b)", "relative_intensity": 0, "raman_active": false, "kinetic_energy": "O 79%, Se 17%", "motion": "bends SeO₄ groups"}, {"frequency_cm-1": 489, "symmetry": "Ag", "relative_intensity": null, "raman_active": true, "kinetic_energy": "O 73%, Se 17%", "motion": "bends SeO₄ groups"}, {"frequency_cm-1": 490, "symmetry": "Bu (⊥ b)", "relative_intensity": 7, "raman_active": false, "kinetic_energy": "O 72%, Se 17%", "motion": "bends SeO₄ groups"}, {"frequency_cm-1": 506, "symmetry": "Bg", "relative_intensity": null, "raman_active": true, "kinetic_energy": "O 71%, Se 15%", "motion": "bends SeO₄ groups"}, {"frequency_cm-1": 823, "symmetry": "Bu (⊥ b)", "relative_intensity": 64, "raman_active": false, "kinetic_energy": "O 83%, Se 17%", "motion": "stretches Se–O antisymmetrically"}, {"frequency_cm-1": 823, "symmetry": "Ag", "relative_intensity": null, "raman_active": true, "kinetic_energy": "O 82%, Se 18%", "motion": "stretches Se–O antisymmetrically"}, {"frequency_cm-1": 823, "symmetry": "Bg", "relative_intensity": null, "raman_active": true, "kinetic_energy": "O 82%, Se 18%", "motion": "stretches Se–O antisymmetrically"}, {"frequency_cm-1": 825, "symmetry": "Ag", "relative_intensity": null, "raman_active": true, "kinetic_energy": "O 81%, Se 19%", "motion": "stretches Se–O antisymmetrically"}, {"frequency_cm-1": 825, "symmetry": "Bg", "relative_intensity": null, "raman_active": true, "kinetic_energy": "O 81%, Se 18%", "motion": "stretches Se–O antisymmetrically"}, {"frequency_cm-1": 825, "symmetry": "Au (∥ b)", "relative_intensity": 43, "raman_active": false, "kinetic_energy": "O 83%, Se 17%", "motion": "stretches Se–O antisymmetrically"}, {"frequency_cm-1": 827, "symmetry": "Au (∥ b)", "relative_intensity": 48, "raman_active": false, "kinetic_energy": "O 80%, Se 20%", "motion": "stretches Se–O antisymmetrically"}, {"frequency_cm-1": 830, "symmetry": "Bu (⊥ b)", "relative_intensity": 23, "raman_active": false, "kinetic_energy": "O 83%, Se 17%", "motion": "stretches Se–O antisymmetrically"}, {"frequency_cm-1": 830, "symmetry": "Ag", "relative_intensity": null, "raman_active": true, "kinetic_energy": "O 80%, Se 19%", "motion": "stretches Se–O antisymmetrically"}, {"frequency_cm-1": 832, "symmetry": "Bu (⊥ b)", "relative_intensity": 82, "raman_active": false, "kinetic_energy": "O 82%, Se 18%", "motion": "stretches Se–O antisymmetrically"}, {"frequency_cm-1": 834, "symmetry": "Au (∥ b)", "relative_intensity": 32, "raman_active": false, "kinetic_energy": "O 82%, Se 18%", "motion": "stretches Se–O antisymmetrically"}, {"frequency_cm-1": 835, "symmetry": "Bg", "relative_intensity": null, "raman_active": true, "kinetic_energy": "O 82%, Se 18%", "motion": "stretches Se–O antisymmetrically"}, {"frequency_cm-1": 840, "symmetry": "Bu (⊥ b)", "relative_intensity": 100, "raman_active": false, "kinetic_energy": "O 83%, Se 17%", "motion": "stretches Se–O antisymmetrically"}, {"frequency_cm-1": 840, "symmetry": "Ag", "relative_intensity": null, "raman_active": true, "kinetic_energy": "O 82%, Se 18%", "motion": "stretches Se–O antisymmetrically"}, {"frequency_cm-1": 841, "symmetry": "Au (∥ b)", "relative_intensity": 76, "raman_active": false, "kinetic_energy": "O 82%, Se 18%", "motion": "stretches Se–O antisymmetrically"}, {"frequency_cm-1": 842, "symmetry": "Ag", "relative_intensity": null, "raman_active": true, "kinetic_energy": "O 82%, Se 18%", "motion": "stretches Se–O antisymmetrically"}, {"frequency_cm-1": 842, "symmetry": "Au (∥ b)", "relative_intensity": 10, "raman_active": false, "kinetic_energy": "O 82%, Se 18%", "motion": "stretches Se–O antisymmetrically"}, {"frequency_cm-1": 845, "symmetry": "Bg", "relative_intensity": null, "raman_active": true, "kinetic_energy": "O 82%, Se 18%", "motion": "stretches Se–O antisymmetrically"}, {"frequency_cm-1": 846, "symmetry": "Au (∥ b)", "relative_intensity": 23, "raman_active": false, "kinetic_energy": "O 83%, Se 17%", "motion": "stretches Se–O antisymmetrically"}, {"frequency_cm-1": 847, "symmetry": "Bu (⊥ b)", "relative_intensity": 48, "raman_active": false, "kinetic_energy": "O 82%, Se 18%", "motion": "stretches Se–O antisymmetrically"}, {"frequency_cm-1": 850, "symmetry": "Bg", "relative_intensity": null, "raman_active": true, "kinetic_energy": "O 82%, Se 18%", "motion": "stretches Se–O antisymmetrically"}, {"frequency_cm-1": 850, "symmetry": "Bu (⊥ b)", "relative_intensity": 52, "raman_active": false, "kinetic_energy": "O 83%, Se 17%", "motion": "stretches Se–O antisymmetrically"}, {"frequency_cm-1": 852, "symmetry": "Ag", "relative_intensity": null, "raman_active": true, "kinetic_energy": "O 81%, Se 19%", "motion": "stretches Se–O antisymmetrically"}, {"frequency_cm-1": 857, "symmetry": "Bg", "relative_intensity": null, "raman_active": true, "kinetic_energy": "O 82%, Se 18%", "motion": "stretches Se–O antisymmetrically"}, {"frequency_cm-1": 860, "symmetry": "Au (∥ b)", "relative_intensity": 13, "raman_active": false, "kinetic_energy": "O 83%, Se 17%", "motion": "stretches Se–O antisymmetrically"}, {"frequency_cm-1": 860, "symmetry": "Ag", "relative_intensity": null, "raman_active": true, "kinetic_energy": "O 83%, Se 16%", "motion": "stretches Se–O antisymmetrically"}, {"frequency_cm-1": 862, "symmetry": "Bu (⊥ b)", "relative_intensity": 21, "raman_active": false, "kinetic_energy": "O 82%, Se 17%", "motion": "stretches Se–O antisymmetrically"}, {"frequency_cm-1": 867, "symmetry": "Bg", "relative_intensity": null, "raman_active": true, "kinetic_energy": "O 83%, Se 17%", "motion": "stretches Se–O antisymmetrically"}, {"frequency_cm-1": 868, "symmetry": "Ag", "relative_intensity": null, "raman_active": true, "kinetic_energy": "O 82%, Se 18%", "motion": "stretches Se–O antisymmetrically"}, {"frequency_cm-1": 880, "symmetry": "Bg", "relative_intensity": null, "raman_active": true, "kinetic_energy": "O 96%", "motion": "stretches Se–O"}, {"frequency_cm-1": 887, "symmetry": "Bu (⊥ b)", "relative_intensity": 29, "raman_active": false, "kinetic_energy": "O 95%", "motion": "stretches Se–O"}, {"frequency_cm-1": 888, "symmetry": "Au (∥ b)", "relative_intensity": 4, "raman_active": false, "kinetic_energy": "O 96%", "motion": "stretches Se–O"}, {"frequency_cm-1": 891, "symmetry": "Bu (⊥ b)", "relative_intensity": 7, "raman_active": false, "kinetic_energy": "O 96%", "motion": "stretches Se–O"}, {"frequency_cm-1": 893, "symmetry": "Ag", "relative_intensity": null, "raman_active": true, "kinetic_energy": "O 97%", "motion": "stretches Se–O"}, {"frequency_cm-1": 895, "symmetry": "Au (∥ b)", "relative_intensity": 0, "raman_active": false, "kinetic_energy": "O 95%", "motion": "stretches Se–O"}, {"frequency_cm-1": 897, "symmetry": "Ag", "relative_intensity": null, "raman_active": true, "kinetic_energy": "O 96%", "motion": "stretches Se–O"}, {"frequency_cm-1": 897, "symmetry": "Bg", "relative_intensity": null, "raman_active": true, "kinetic_energy": "O 96%", "motion": "stretches Se–O"}, {"frequency_cm-1": 900, "symmetry": "Bg", "relative_intensity": null, "raman_active": true, "kinetic_energy": "O 96%", "motion": "stretches Se–O"}, {"frequency_cm-1": 900, "symmetry": "Au (∥ b)", "relative_intensity": 0, "raman_active": false, "kinetic_energy": "O 96%", "motion": "stretches Se–O"}, {"frequency_cm-1": 903, "symmetry": "Bu (⊥ b)", "relative_intensity": 22, "raman_active": false, "kinetic_energy": "O 95%", "motion": "stretches Se–O"}, {"frequency_cm-1": 905, "symmetry": "Ag", "relative_intensity": null, "raman_active": true, "kinetic_energy": "O 96%", "motion": "stretches Se–O"}, {"frequency_cm-1": 943, "symmetry": "Bg", "relative_intensity": null, "raman_active": true, "kinetic_energy": "O 83%, Se 17%", "motion": "stretches Se–O antisymmetrically"}, {"frequency_cm-1": 950, "symmetry": "Bu (⊥ b)", "relative_intensity": 6, "raman_active": false, "kinetic_energy": "O 84%, Se 16%", "motion": "stretches Se–O antisymmetrically"}, {"frequency_cm-1": 955, "symmetry": "Au (∥ b)", "relative_intensity": 0, "raman_active": false, "kinetic_energy": "O 83%, Se 17%", "motion": "stretches Se–O antisymmetrically"}, {"frequency_cm-1": 969, "symmetry": "Ag", "relative_intensity": null, "raman_active": true, "kinetic_energy": "O 84%, Se 16%", "motion": "stretches Se–O antisymmetrically"}, {"frequency_cm-1": 974, "symmetry": "Bg", "relative_intensity": null, "raman_active": true, "kinetic_energy": "O 84%, Se 16%", "motion": "stretches Se–O antisymmetrically"}, {"frequency_cm-1": 980, "symmetry": "Bu (⊥ b)", "relative_intensity": 3, "raman_active": false, "kinetic_energy": "O 84%, Se 16%", "motion": "stretches Se–O antisymmetrically"}, {"frequency_cm-1": 988, "symmetry": "Au (∥ b)", "relative_intensity": 1, "raman_active": false, "kinetic_energy": "O 84%, Se 16%", "motion": "stretches Se–O antisymmetrically"}]}, "ground_state": {"method": "r²SCAN+U", "program": "dft", "energy_above_hull_meV_per_atom": 0, "magnetic_order": "ferrimagnetic"}, "notes_on_the_results": {"notes": ["The second strongest line, at 832 cm⁻¹, is 82% as strong as the strongest, so a small error could make them change places.", "The Born charges, as means over directions and each element's atoms, are 4.41 for Fe, 4.25 for Se and −1.80 for O. A line's dipole needn't follow from the mean Born charges, since their principal values run from −3.67 to −0.88 for O.", "The remaining notes are on the crystal's structure and ground state.", "Its opposed Fe moments are equal, as in an antiferromagnet, and it counts as ferrimagnetic only because no symmetry relates their sites."]}, "run_times": {"this_property": ["r²SCAN+U finite-difference Γ-point phonons with their ground state (68 atoms, 24 k-points, spin-polarised): 2.6 h on 16 vCPUs (Intel Xeon).", "r²SCAN+U single point with Berry-phase polarisation, 103 runs (68 atoms, 48 k-points, spin-polarised): 94 s to 9.0 min each on 16 vCPUs, summing to 6.9 h.", "HSE06 single point (68 atoms, 4 k-points, spin-polarised): 2.0 min on 16 vCPUs (Intel Xeon).", "HSE06 DFPT permittivity and Born charges with their ground state (68 atoms, 4 k-points, further k-points of its own for the field's response, spin-polarised): 31 min on 32 vCPUs (Intel Xeon).", "Together these used 169 vCPU-hours."]}}